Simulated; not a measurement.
{"property": "core-level binding energies and their shifts (XPS)", "surface": "bare Ir(111)", "species": "TaF5 (tantalum pentafluoride), adsorbed whole. Its Ta is bonded to 1 Ir of the surface; 2 of its F are each bonded to 1 Ir of the surface.", "series": ["Core levels after adsorption of compounds of Ta on bare Ir(111), changing the ligands", "Core levels after adsorption of TaF5 on the close-packed faces of bare metals, changing the metal"], "slab": "The slab was cut from the bulk crystal, with 4 atomic layers. The lowest 2 are held at the bulk's places. Here its cell has 64 Ir, Ta and 5 F in all, on 1.02 nm², which makes 0.98 of the added species per nm².", "definition": "A binding energy is the energy that takes one electron out of that atom's core shell, with the other electrons relaxed and the nuclei held, as in the main line of an X-ray photoelectron spectrum (XPS). It counts from the Fermi level. For a shift from a gas, the clean face's work function is added. A shift is this line less the other, so that a positive one is a higher binding energy. Its initial-state part is the change in the depth of the shell's Kohn–Sham level without a hole, and its final-state part is the rest, which is negative where the hole is better screened. Satellites, multiplets and vibrations are left out.", "method": "Plane-wave PAW DFT in VASP 6.6.1, in r²SCAN, RPBE and PBEsol, all on that one structure, with a cutoff of 450 eV, real-space projectors, Gaussian smearing of 0.15 eV, a shifted 3×3 mesh, and the Coulomb kernel cut off across the vacuum. The PAW files are Ir, Ta_pv and F. Each energy is the difference of two self-consistent total energies, with and without the hole (ΔSCF). The hole is spherical and has no spin, and the rest of the core is frozen. The runs have no spin. The electron goes to the Fermi level. Our own classical correction, for a charge and its mirror image with the calculated dipole, takes out the repulsion of the hole's periodic images. Charges are Bader's, from critic2, and count the hole's own. They're only a rough guide to a shift, since a hole makes its atom's basin swell, and the border between two atoms of one element moves easily. So a species' gain of Bader electrons overstates what the hole draws from the slab, most of all where its atom is bonded to the surface. A bond here is a distance within about 0.4 Å of the sum of two covalent radii.", "scale": "The calculation gives only differences, so each functional is made to match one measured line of each element, which no shift depends on: Ta 4f7/2 at 21.6 eV from the Fermi level in tantalum (as given by the X-Ray Data Booklet); F 1s at 694.31 eV in HF gas (as given by Beach, 1985); Ir 4f7/2 at 60.8 eV from the Fermi level in iridium (as given by the X-Ray Data Booklet).", "known_errors": "Our lab check was on faces of metals, clean and with atoms or small molecules. r²SCAN missed 19 measured shifts of the substrate's own top atoms by 0.07 eV on average, or 20% of their mean size (RPBE by 0.06 eV and PBEsol by 0.06 eV), and by 0.1 at most, and had the right sign in 15 of the 15 of 0.2 eV or more. It missed 34 binding energies by 0.20 eV on average, or 0.05% (RPBE by 0.26 eV and PBEsol by 0.27 eV), and by 0.7 at most. In a change of those from one species or surface to another it missed by 0.29 eV, or 23% of the changes' mean size. That met our own marks. It had no case like this one, with such a species on this sort of substrate, so these values' errors may be larger. A transition metal's own line in a compound is less sure: r²SCAN missed 6 measured shifts of Ti, Cr, Fe and Co between gases by 0.45 eV on average, or 18% (HSE06 by 0.30 eV). The scale of Ta is set in a metallic crystal, and carries over to other materials less well. On such scales r²SCAN's binding energies of gases were off from measurements by -0.1 to +0.1 eV for Sn, -1.2 to -0.3 eV for Ti, -1.1 to -0.3 eV for Cr, +0.3 to +0.4 eV for Fe and +0.2 to +0.9 eV for Co (at most 0.3%), and no other element was tested. A distance between such a line and another element's has that error too, and shifts between like compounds should be surer. On the molecules by which we chose the PAW files, r²SCAN's shifts differed on average from those of all-electron PySCF, whose whole core relaxes, by 0.19 eV for Ta (6%; 3 molecules; 0.07 eV in the final-state part alone) and 0.03 eV for F (3%; 8 molecules; 0.01 eV in the final-state part alone). No all-electron calculation has tested the frozen core of Ir. In tests on Al, Cu or Ru, a line moved by 0.02 eV on average and 0.07 at most with the holes twice as far apart, at the same coverage (6 holes, in PBEsol); by 0.01 eV on average and 0.02 at most with a finer k-mesh (6 holes, in PBEsol); by 0.04 eV on average and 0.14 at most with a cutoff of 600 eV and exact projectors (6 holes, in r²SCAN). At the top of a tall species the holes' distance moved one by 0.11 eV. No thicker slab of a metal was tested. No shift of a surface species from a free molecule was checked against measurements, and such a one also has the error of the face's vacuum level. The lines are for this coverage, and include the field of the species in the other cells. In three PBEsol tests outside metals, a quarter of the coverage moved a line by 0.14 to 0.37 eV, or 14 to 27% of the species' change to the vacuum level. A line also depends on its structure: bonds 0.02 Å shorter moved one molecule's Hf 4f by 0.22 eV.", "substrate": {"about": "Its own lines are of a hole in a supercell of 64 atoms of the bulk crystal, at the slab's calculated lattice. The scales' crystals have lattices of their own, so even a pure metal's line can differ a little from the one that sets its scale.", "binding_energy_eV": {"Ir 4f7/2": {"r²SCAN": 60.81, "RPBE": 60.81, "PBEsol": 60.81}}, "clean_face's_work_function_eV": {"r²SCAN": 5.56, "RPBE": 5.35, "PBEsol": 5.64}, "work_function_with_the_species_in_r²SCAN_eV": 6.24}, "lines": [{"line": "Ta 4f7/2", "atom": "Ta1", "which_is": "Ta in TaF5, bonded to 5 F, and to Ir of the surface", "atoms_like_it_with_itself": 1, "bond_lengths_ang": {"F": [1.86, 1.86, 1.86, 2.01, 2.01], "surface Ir": [2.72]}, "height_over_the_clean_face's_outermost_heavy_atom_ang": 2.7, "binding_energy_eV": {"r²SCAN": 26.13, "RPBE": 25.78, "PBEsol": 25.66}, "shifts": [{"from": "free TaF5's Ta bonded to 5 F", "eV": {"r²SCAN": -4.29, "RPBE": -4.2, "PBEsol": -4.03}, "initial-state_part_in_r²SCAN_eV": -0.61, "final-state_part_in_r²SCAN_eV": -3.68}], "in_r²SCAN": {"bader_charge_without_and_with_the_hole_e": [2.95, 2.64], "species'_gain_of_bader_electrons_with_the_hole": 1.0, "correction_for_the_hole's_images_already_included_eV": 0.0}}, {"line": "F 1s", "atom": "F2", "which_is": "F in TaF5, bonded to Ta, and to Ir of the surface", "atoms_like_it_with_itself": 2, "bond_lengths_ang": {"Ta": [2.01], "surface Ir": [2.2]}, "height_over_the_clean_face's_outermost_heavy_atom_ang": 2.2, "binding_energy_eV": {"r²SCAN": 683.98, "RPBE": 683.93, "PBEsol": 684.02}, "shifts": [{"from": "free TaF5's F bonded to Ta (the mean of 5 such atoms, at 693.10 eV in r²SCAN, which lie from 692.56 to 693.46)", "eV": {"r²SCAN": -3.56, "RPBE": -3.59, "PBEsol": -3.42}, "initial-state_part_in_r²SCAN_eV": -0.49, "final-state_part_in_r²SCAN_eV": -3.07}], "in_r²SCAN": {"bader_charge_without_and_with_the_hole_e": [-0.68, -0.03], "species'_gain_of_bader_electrons_with_the_hole": 0.46, "correction_for_the_hole's_images_already_included_eV": -0.02}}, {"line": "F 1s", "atom": "F3", "which_is": "F in TaF5, bonded to Ta", "atoms_like_it_with_itself": 1, "bond_lengths_ang": {"Ta": [1.86]}, "height_over_the_clean_face's_outermost_heavy_atom_ang": 4.4, "doubt": "The hole draws much of an electron from the slab, although it lies over 4 Å above the surface. That state may be weak in a spectrum, whose main line would then lie higher.", "binding_energy_eV": {"r²SCAN": 684.11, "RPBE": 684.14, "PBEsol": 684.17}, "shifts": [{"from": "free TaF5's F bonded to Ta (the mean of 5 such atoms, at 693.10 eV in r²SCAN, which lie from 692.56 to 693.46)", "eV": {"r²SCAN": -3.42, "RPBE": -3.38, "PBEsol": -3.26}, "initial-state_part_in_r²SCAN_eV": -0.95, "final-state_part_in_r²SCAN_eV": -2.47}], "in_r²SCAN": {"bader_charge_without_and_with_the_hole_e": [-0.6, 0.04], "species'_gain_of_bader_electrons_with_the_hole": 0.67, "correction_for_the_hole's_images_already_included_eV": -0.19}}, {"line": "F 1s", "atom": "F4", "which_is": "F in TaF5, bonded to Ta", "atoms_like_it_with_itself": 2, "bond_lengths_ang": {"Ta": [1.86]}, "height_over_the_clean_face's_outermost_heavy_atom_ang": 3.1, "binding_energy_eV": {"r²SCAN": 684.43, "RPBE": 684.42, "PBEsol": 684.43}, "shifts": [{"from": "free TaF5's F bonded to Ta (the mean of 5 such atoms, at 693.10 eV in r²SCAN, which lie from 692.56 to 693.46)", "eV": {"r²SCAN": -3.11, "RPBE": -3.11, "PBEsol": -3.0}, "initial-state_part_in_r²SCAN_eV": -0.58, "final-state_part_in_r²SCAN_eV": -2.53}], "in_r²SCAN": {"bader_charge_without_and_with_the_hole_e": [-0.64, 0.03], "species'_gain_of_bader_electrons_with_the_hole": 0.53, "correction_for_the_hole's_images_already_included_eV": -0.07}}, {"line": "Ir 4f7/2", "atom": "Ir5", "which_is": "surface Ir bonded to 9 Ir, and to F of the species", "atoms_like_it_with_itself": 2, "bond_lengths_ang": {"Ir": "2.66 to 2.76", "species F": [2.19]}, "height_over_the_clean_face's_outermost_heavy_atom_ang": 0.0, "binding_energy_eV": {"r²SCAN": 60.62, "RPBE": 60.6, "PBEsol": 60.62}, "shifts": [{"from": "the substrate's own line", "eV": {"r²SCAN": -0.19, "RPBE": -0.2, "PBEsol": -0.19}, "initial-state_part_in_r²SCAN_eV": -0.18, "final-state_part_in_r²SCAN_eV": -0.01}], "in_r²SCAN": {"bader_charge_without_and_with_the_hole_e": [0.14, -0.02], "correction_for_the_hole's_images_already_included_eV": 0.0}}, {"line": "Ir 4f7/2", "atom": "Ir6", "which_is": "surface Ir bonded to 9 Ir, and to Ta of the species", "atoms_like_it_with_itself": 1, "bond_lengths_ang": {"Ir": "2.69 to 2.75", "species Ta": [2.72]}, "height_over_the_clean_face's_outermost_heavy_atom_ang": 0.1, "binding_energy_eV": {"r²SCAN": 60.28, "RPBE": 60.28, "PBEsol": 60.28}, "shifts": [{"from": "the substrate's own line", "eV": {"r²SCAN": -0.53, "RPBE": -0.53, "PBEsol": -0.52}, "initial-state_part_in_r²SCAN_eV": -0.69, "final-state_part_in_r²SCAN_eV": 0.16}], "in_r²SCAN": {"bader_charge_without_and_with_the_hole_e": [-0.42, -0.54], "correction_for_the_hole's_images_already_included_eV": 0.0}}], "agreement_of_the_functionals": {"shifts_whose_sign_they_agree_on": 6, "shifts_whose_sign_they_disagree_on": 0, "their_mean_span": "0.12 eV, or 5% of the shifts' mean size"}, "clean_face's_top_atoms'_binding_energies_in_r²SCAN_eV": ["Ir bonded to 9 Ir, 0.0 Å deep: 60.34", "Ir bonded to 12 Ir, 2.2 Å deep: 60.96"], "structure": {"about": "In Å, with z along the outward normal. The atoms with lines are numbered, and the rest of the species and the slab's nearest atoms follow.", "cell_ang": [[10.844, 0.0, 0.0], [-5.422, 9.391, 0.0], [0.0, 0.0, 21.0]], "atoms": ["Ta1 0.00 0.00 0.00", "F2 -1.33 -1.44 -0.48", "F3 0.00 -0.81 1.68", "F4 1.40 1.14 0.42", "Ir5 1.37 -1.65 -2.66", "Ir6 -0.01 0.73 -2.62", "F -1.37 1.17 0.44", "F 1.31 -1.45 -0.48", "Ir -1.39 -1.66 -2.66", "Ir 1.34 -3.18 -4.84", "Ir 2.69 -0.86 -4.85", "Ir 1.34 3.05 -2.69", "Ir -1.36 3.05 -2.69", "Ir -0.01 -0.85 -4.83", "Ir 4.07 -1.64 -2.70", "Ir 2.71 -4.00 -2.69", "Ir 2.71 0.73 -2.70", "Ir -2.74 0.73 -2.70", "Ir 1.34 1.49 -4.87", "Ir -1.37 1.49 -4.87", "Ir -0.01 -4.02 -2.70", "Ir 6.75 -1.64 -2.70"]}, "run_times": ["the ground state of a slab in VASP, in PBEsol and then RPBE and then r²SCAN (70 atoms): 2,990 s on 16 vCPUs (AMD EPYC).", "a core hole of a slab in VASP, in PBEsol and then RPBE and then r²SCAN, 6 runs (70 atoms): 2,003 to 3,111 s each on 16 vCPUs (AMD EPYC, Intel Xeon)."]}